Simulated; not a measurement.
{"formula": "FeNiCuGe2", "space_group": "Pmma", "property": "altermagnetism and spin splitting", "method": {"name": "r²SCAN", "program": "dft", "known_error": "Its classing of a given order agreed with a second analysis for all 137 antiferromagnets in our tests, so it is as sure as the calculated order and structure."}, "notes": ["The remaining notes are on the crystal's structure and ground state.", "r²SCAN puts the magnetic metals Cr, Fe and Co too low in energy beside many of their compounds, so one that has been made can seem unstable, most of all where that element is among its competing phases.", "r²SCAN can give a metal moments that are too large, or that the real one lacks, and can choose the wrong order."], "values": {"is_altermagnet": false, "largest_spin_moment_within_a_sphere_μB": 2.21, "best_other_order_less_best_altermagnet_meV_per_magnetic_atom": -298}, "structure": {"cell": {"a": 4.996, "b": 3.875, "c": 6.78}, "sites": [["Fe", "2a", 0, 0, 0], ["Ni", "2e", 0.25, 0, 0.3391], ["Cu", "2d", 0, 0.5, 0.5], ["Ge", "2e", 0.25, 0, 0.6882], ["Ge", "2f", 0.25, 0.5, 0.1283]], "relaxed_in": "r²SCAN", "starting_structure": "a calculated one, made by putting other elements into a structure from the Materials Project or the Crystallography Open Database and relaxing it with the learned potential PET-OMat"}, "ground_state": {"method": "r²SCAN", "program": "dft", "energy_above_hull_meV_per_atom": 40, "magnetic_order": "antiferromagnetic"}, "notes_on_the_results": {"notes": ["In the calculated order, spins are parallel out to 2.50 Å, and opposed in all of the Fe–Fe pairs at 3.87 Å and in all at 4.61 Å. The real crystal's pattern can be another.", "It isn't an altermagnet, since a translation takes one spin's atoms to the other's, which makes the two spins' bands the same at every k-point. Of the orders that were searched, the best altermagnet lies 298 meV per Fe higher. That compares the best order of each sort on the structure and k-points of the search's rougher runs, and so leaves out what each gains by relaxing."]}}